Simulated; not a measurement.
{"formula": "Ag2TeS3", "space_group": "Cc", "property": "lattice thermal conductivity", "of": {"temperature_K": 300}, "method": {"name": "the phonons' Boltzmann equation with three-phonon, four-phonon and isotope scattering, and wave-like tunnelling between branches, on forces from r²SCAN", "program": "The DFT code, phono3py 4.13 and FourPhonon 1.3, with our own scripts for the force constants", "known_error": "In our tests near 300 K, some in PBEsol, crystals that were too anharmonic for this method or had imaginary modes came out at 0.3 to 4 times the measured value."}, "notes": ["An element's sites are numbered in the order in which the structure lists them.", "Wavevectors q are in the reciprocal axes of the conventional cell.", "The values leave out spin–orbit coupling.", "The remaining notes are on the crystal's structure and ground state.", "r²SCAN puts Cu's and Ag's filled d levels too high, so such a compound's gap is typically 0.6 to 1.1 eV too narrow, and can close."], "caution": "Some of these results are doubtful; see the notes after them.", "structure": {"cell": {"a": 6.832, "b": 11.562, "c": 7.987, "beta": 115.79}, "sites": [["Ag", "4a", 0, 0.0499, 0], ["Ag", "4a", 0.004, 0.2808, 0.455], ["Te", "4a", 0.0149, 0.3954, 0.9857], ["S", "4a", 0.2308, 0.2287, 0.1007], ["S", "4a", 0.2598, 0.4601, 0.6801], ["S", "4a", 0.281, 0.128, 0.6375]], "relaxed_in": "r²SCAN", "starting_structure": "a measured one from the Crystallography Open Database"}, "values": {"conductivity_W_per_m_K": null}, "ground_state": {"method": "r²SCAN", "program": "dft", "energy_above_hull_meV_per_atom": 0, "magnetic_order": "none"}, "notes_on_the_results": {"notes": ["The conductivity isn't settled, since at 300 K the calculated widths of its phonons are on average 11.7% of their frequencies, and we trust this perturbation theory only up to 8%. The fitted force constants give no imaginary phonon.", "The solution itself came to 0.35 W/(m K), as a mean over directions. That and the figures below may be far off, and count as no values. In our tests, crystals that were too anharmonic mostly came out at 0.4 to 0.9 times their measured conductivities, but CuI at 4 times. The force constants were fitted to the forces in 142 randomly displaced supercells, with Born charges found by perturbation theory with r²SCAN.", "By direction, the solution came to 0.39 W/(m K) along a, 0.34 along b and 0.28 along c, and its principal values are 0.28, 0.34 and 0.42. The lowest lies 2° from c.", "The heat capacity is 1.65 MJ/(m³ K). In displacements as large as classical thermal motion's, the cubic forces are 25% of the harmonic ones. The strongest bonds set that figure, which says little of a loosely held atom. Over all the modes, most of which carry little heat, the phonons' widths are on average 11.7% of their frequencies. Four-phonon collisions make 32% of the scattering of those that carry the heat.", "Half of the heat is carried by phonons below 18 cm⁻¹, and nine tenths below 101, in a spectrum that reaches 366 and whose widest gap runs from 243 to 303. Half is carried by free paths of over 12 nm, in modes that hold 0.26% of the heat capacity. Half is carried by phonons that are faster than 1.4 km/s, and half by those that live longer than 7.1 ps. These medians follow whichever modes still carry the heat, so more scattering can raise them.", "By frequency, in steps of 25 cm⁻¹ from zero, the shares of the heat are 73, 12, 3, 2, 2, 0, 2, 1, 0 and 1%, with 5% above 250. By branch, counted from the lowest at each wavevector, the first 6 carry 34, 29, 16, 1, 1 and 1%, and the other 30 together 17%.", "These are the 8 modes with the largest shares of the heat on this mesh of 810 wavevectors, each with its number of equivalent wavevectors, its frequency, speed and lifetime, and their joint share: branch 3 at q = (0, 0, 1/9), ×2, 15 cm⁻¹, 2.8 km/s, 18 ps, 4.4%; branch 2 at q = (0, 1/5, 1/9), ×4, 13 cm⁻¹, 1.6 km/s, 20 ps, 3.4%; branch 1 at q = (1/9, 0, 0), ×2, 10 cm⁻¹, 1.7 km/s, 29 ps, 3.0%; branch 1 at q = (1/9, 1/5, 0), ×4, 12 cm⁻¹, 1.4 km/s, 24 ps, 3.0%; branch 2 at q = (1/9, 0, 0), ×2, 11 cm⁻¹, 1.8 km/s, 24 ps, 2.7%; branch 1 at q = (0, 1/5, 1/9), ×4, 10 cm⁻¹, 1.4 km/s, 23 ps, 2.6%; branch 3 at q = (1/9, 0, 0), ×2, 18 cm⁻¹, 2.7 km/s, 9.7 ps, 2.5%; branch 2 at q = (0, 1/5, 0), ×2, 12 cm⁻¹, 2.1 km/s, 13 ps, 2.2%. The modes nearest Γ also stand for the longer waves that the mesh misses, so their shares, and those of the lowest frequencies, depend on the mesh. The four-phonon rates are sampled at random, so the lifetime and share of a mode that is scattered mostly that way can be far off.", "It would be 34% higher without four-phonon scattering, the same with one isotope of each element, and the same by relaxation times, which treat every collision as resisting the flow. Tunnelling between modes gives 47% of it, or 0.16 W/(m K), which is left out of the shares of the heat above. Our own correction for the longest sound waves, which phono3py's mesh samples poorly, gives 10% of the conductivity. In grains of 100 nm, whose walls scatter every phonon, it is 0.32 W/(m K), or 91% as much. Of the heat in those grains, tunnelling aside, half is carried below 19 cm⁻¹ and nine tenths below 146, and the lowest three branches carry 76%. With the bulk crystal's tunnelling, the conductivity within such a grain is 0.35 W/(m K) along a, 0.31 along b and 0.26 along c. Tunnelling isn't calculated again for the mean values without four-phonon scattering, with one isotope of each element and in grains, but is held at 0.16 W/(m K).", "By the fitted force constants, the lowest optical mode at Γ is 32 cm⁻¹, moving the atoms mostly along b, with 84% of its kinetic energy on Ag (66% on Ag2 and 17% on Ag1); and the lowest mode of the waves that double the cell, at q = (0, 0, 1/2), is 23 cm⁻¹, with 61% of its kinetic energy on Ag (31% on Ag1 and 30% on Ag2), 23% on Te and 16% on S. Under 40 cm⁻¹ the fit can be off by tens of cm⁻¹, and can hide a weak instability.", "At 300 K its phonons are strongly damped. Heat then also shifts their frequencies, which is left out, and can change the value by a third or more.", "A separate calculation of its harmonic spectrum, by frozen waves, found no imaginary mode at its own wavevectors."]}, "run_times": {"this_property": ["Drawing of randomly displaced supercells: 1 s on 4 vCPUs (Intel Xeon).", "r²SCAN single point, 120 runs: from 8 s (60 atoms, 4 k-points) to 34 s (60 atoms, 12 k-points) on 16 vCPUs, summing to 30 min.", "r²SCAN single point, 26 runs (36 atoms): from 24 s (6 k-points) to 39 s (2×2×2 k-mesh) on 4 vCPUs (AMD EPYC), summing to 13 min.", "r²SCAN DFPT permittivity and Born charges with their ground state (12 atoms, 63 k-points, further k-points of its own for the field's response): 45 s on 16 vCPUs (AMD EPYC).", "phono3py and FourPhonon, phonon Boltzmann transport with three-phonon scattering and randomly sampled four-phonon processes, after a fit of force constants to given forces (12 atoms, 810 three-phonon q-points): 9.7 min on 16 vCPUs (Intel Xeon).", "Together these used 12 vCPU-hours."]}}